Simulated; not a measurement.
{"formula": "LaAlO3", "space_group": "R-3c", "property": "infrared spectrum", "method": {"name": "r²SCAN, from the harmonic vibrations at Γ and the Born charges", "program": "dft", "known_error": "In our tests of r²SCAN on 200 measured infrared and Raman lines of 41 crystals, half of the frequencies were within 1.6% and nine in ten within 7%, soft ones worst, but no intensity was compared with a measurement."}, "notes": ["By symmetry, the optical modes are A1g + 4Eg, seen in Raman spectra alone; 3A2u + 5Eu, seen in infrared spectra alone; and 2A1u + 3A2g, seen in neither.", "The lines are at their harmonic, transverse frequencies. Stability away from Γ wasn't calculated. Only some are described one by one, mostly the strongest. Intensities are areas, averaged over directions and for a mole of the formula as it's written. A relative one has the largest as 100, and is null where symmetry forbids the line. Brackets give the direction of the field that is absorbed. Only the main shares of the kinetic energy are given. A line with no motion named may still stretch bonds.", "The remaining notes are on the crystal's structure and ground state.", "The gap in r²SCAN is typically 20 to 30% too narrow, by our tests."], "values": {"infrared_active_lines": 8, "strongest_line_cm-1": 425, "its_intensity_km_per_mol": 1730, "total_intensity_km_per_mol": 4659, "highest_polar_longitudinal_frequency_cm-1": 729, "lines": [{"frequency_cm-1": 33, "symmetry": "Eg", "relative_intensity": null, "raman_active": true, "kinetic_energy": "O 98%"}, {"frequency_cm-1": 164, "symmetry": "A2u (∥ c)", "relative_intensity": 34, "raman_active": false, "kinetic_energy": "O 53%, La 34%"}, {"frequency_cm-1": 179, "symmetry": "Eu (⊥ c)", "relative_intensity": 67, "raman_active": false, "kinetic_energy": "O 52%, La 34%"}, {"frequency_cm-1": 423, "symmetry": "A2u (∥ c)", "relative_intensity": 45, "raman_active": false, "kinetic_energy": "Al 67%, O 32%"}, {"frequency_cm-1": 425, "symmetry": "Eu (⊥ c)", "relative_intensity": 100, "raman_active": false, "kinetic_energy": "Al 67%, O 33%"}, {"frequency_cm-1": 491, "symmetry": "Eu (⊥ c)", "relative_intensity": 0, "raman_active": false, "kinetic_energy": "Al 100%", "motion": "stretches Al–O"}, {"frequency_cm-1": 638, "symmetry": "A2u (∥ c)", "relative_intensity": 8, "raman_active": false, "kinetic_energy": "O 93%", "motion": "stretches Al–O"}, {"frequency_cm-1": 649, "symmetry": "Eu (⊥ c)", "relative_intensity": 14, "raman_active": false, "kinetic_energy": "O 93%", "motion": "stretches Al–O"}, {"frequency_cm-1": 767, "symmetry": "A2g", "relative_intensity": null, "raman_active": false, "kinetic_energy": "O 100%", "motion": "stretches Al–O"}], "all_absorbing_lines_cm-1": [164, 179, 306, 423, 425, 491, 638, 649], "their_relative_intensities": [34, 67, 0, 45, 100, 0, 8, 14]}, "structure": {"cell": {"a": 5.368, "c": 13.11}, "sites": [["La", "6a", 0, 0, 0.25], ["Al", "6b", 0, 0, 0], ["O", "18e", 0.4704, 0, 0.25]], "relaxed_in": "r²SCAN", "starting_structure": "a measured one from the Crystallography Open Database"}, "ground_state": {"method": "r²SCAN", "program": "dft", "energy_above_hull_meV_per_atom": 0, "magnetic_order": "none"}, "notes_on_the_results": {"notes": ["The measured lines, matched by symmetry and order, are as quoted by Kaaret et al. (arXiv:2109.13345).", "The Born charges, as means over directions and each element's atoms, are 4.41 for La, 2.95 for Al and −2.45 for O."]}, "run_times": {"this_property": ["r²SCAN DFPT Γ-point phonons, permittivity and Born charges with their ground state (10 atoms, 108 k-points, 144-point k-mesh for the field's response in a reduced basis): 50 s on 16 vCPUs (AMD EPYC)."]}}